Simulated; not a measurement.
{"formula": "K5PdAuO2", "space_group": "P4/mmm", "property": "effective masses", "method": {"name": "r²SCAN+rVV10 without spin–orbit coupling or phonons, as the bare bands' conductivity masses, averaged over each edge's carriers at 300 K", "program": "The DFT code and BoltzTraP2 26.3.1"}, "notes": ["A carrier's mass is the harmonic mean over directions.", "The distance to the next band is the least at one k-point, among the states within 0.1 eV of the edge.", "Spin–orbit coupling on its heavy atoms can change the masses markedly.", "The remaining notes are on the crystal's structure and ground state.", "The ground state's two gaps alone don't show whether spin–orbit coupling has inverted the bands."], "caution": "Some of these results are doubtful; see the notes after them.", "values": {"electron_mass_mₑ": 0.65, "electron_masses_by_direction_mₑ": {"in the ab plane": 0.48, "along c": 2.3}, "electron_density_of_states_mass_mₑ": 1.3, "effective_density_of_conduction_states_at_300_K_per_cm3": 3.7e+19, "conduction_bottom_at": "X", "distance_to_the_next_conduction_band_eV": 0.26, "hole_mass_mₑ": 9.9, "hole_masses_by_direction_mₑ": {"in the ab plane": 12, "along c": 7.2}, "hole_density_of_states_mass_mₑ": 17, "effective_density_of_valence_states_at_300_K_per_cm3": 1.7e+21, "valence_top_at": "R", "distance_to_the_next_valence_band_eV": 0.0}, "structure": {"cell": {"a": 5.229, "c": 9.108}, "sites": [["K", "1a", 0, 0, 0], ["K", "4i", 0, 0.5, 0.2873], ["Pd", "1b", 0, 0, 0.5], ["Au", "1c", 0.5, 0.5, 0], ["O", "2g", 0, 0, 0.275]], "relaxed_in": "r²SCAN+rVV10", "starting_structure": "a calculated one from the Alexandria database"}, "ground_state": {"method": "r²SCAN+rVV10", "program": "dft", "energy_above_hull_meV_per_atom": 95, "magnetic_order": "none"}, "notes_on_the_results": {"notes": ["With spin–orbit coupling the valence top is at Z, so the holes' masses may differ from these.", "The gap of these bands, 0.19 eV, is well under HSE06's with spin–orbit coupling, 0.91, so their edges may be other states than the real ones, or have other shapes.", "The remaining notes are on the crystal's structure and ground state.", "In r²SCAN+rVV10, a gap as narrow as this crystal's is often half the real one, or less."], "on_the_method": {"known_error": "We have no test on bands as narrow as its holes', whose masses depend strongly on the functional, and whose real carriers often hop as small polarons."}}, "run_times": {"this_property": ["r²SCAN+rVV10 single point with band energies, 2 runs (9 atoms, 100 k-points): 12 s (bands at 30 k-points) and 35 s (bands at 44 k-points) on 4 vCPUs (Intel Xeon).", "r²SCAN+rVV10 single point with band energies, 4 runs (9 atoms, 100 k-points): from 7 s (bands at 140 k-points) to 50 s (bands at 320 k-points) on 16 vCPUs (Intel Xeon), summing to 86 s.", "BoltzTraP2, band interpolation and Boltzmann transport (9 atoms, 4 bands, 348 irreducible k-points): 7 s on 4 vCPUs (AMD EPYC).", "Together these used 27 vCPU-minutes."]}}